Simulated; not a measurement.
{"fragment": "CHCHCHC", "formula": "C4H3", "face": "Ni₂Al₃(10-11)", "about": "Part of a network of reactions for the thermal atomic layer deposition of Ni2Al3 on itself. The slab was cut from the crystal at rev-vdW-DF2's lattice (a = 4.023, c = 4.895 Å), and is 8.5 Å thick, with its lowest 56% of atoms held and Al outermost. In rev-vdW-DF2 it had the lowest surface energy of 27 endings of 9 low-index faces that aren't polar, each in its smallest cell, at chemical potentials midway between those of the film's equilibria with its two neighbouring solids. In rev-vdW-DF2's tests of this slab with Cl, CO and an adatom, a finer k-mesh than the energies' moved an energy of adsorption by up to 0.01 eV (0.9%), a wider cell (where the site was the same) by 0.01 eV (0.9%), and more held layers by 0.04 eV (2.9%), where the percentages are of those energies' mean size.", "method": "Plane-wave PAW DFT. rev-vdW-DF2 made the structures and vibrations, from starts that learned potentials proposed, and r²SCAN+rVV10, optB88-vdW and RPBE are single points on those structures. optB88-vdW is close kin to rev-vdW-DF2, so their agreement shows little, and RPBE has no dispersion, so it binds large fragments too weakly. A star marks what is adsorbed. Each fragment is alone in its cell on a clean face, where a film that grows is crowded and rough. Energies are electronic, with no zero-point energy unless they say so. The slab is Al60Ni30, with its lowest 50 atoms held, in a cell of 1.21 nm² by 25 Å, with a dipole correction. Its k-mesh is 2×2 shifted for structures and 3×3 for energies, which are extrapolated from a Gaussian smearing of 0.2 eV. Each energy had a search for lower electronic states. rev-vdW-DF2's also tested for a magnet, and the other methods have spin only where it found one. Free molecules and solids were relaxed in rev-vdW-DF2 too, in cells and meshes of their own, and each method has one cutoff for them and the slab. Atoms count as bonded within 1.22 times the sum of their covalent radii plus 0.1 Å, and hollows of different stacking aren't told apart. Wavenumbers are with the slab held still, so by the reduced mass the stretch of a bond to one of its atoms is too low, by up to about half where that atom is much the lighter.", "search": "The learned potential PET-MAD relaxed 112 starts, which were made by docking it at random sites. It then tried 64 changes to the lowest. Another learned potential relaxed 144 more starts. DFT relaxed 3 of the proposed structures.", "known_errors": ["Against 9 binding energies of H, O and small molecules on Ru, Rh and Ir, derived from measurements, the mean absolute error was 0.33 eV (29% of the mean size) in rev-vdW-DF2, 0.49 (43%) in r²SCAN+rVV10, 0.33 (29%) in optB88-vdW and 0.29 (25%) in RPBE. In rev-vdW-DF2, all of them were too strong. RPBE's error is mostly that of NH₃ and two alkanes, which it binds too weakly or not at all. In rev-vdW-DF2, 7 differences between them of over 0.2 eV (0.61 on average) were 25% off, and 100% had the right sign. So rev-vdW-DF2 missed our pass mark (0.2 eV and 25%, with differences under 50% off and 85% right in sign). Trends between faces are barely tested. No measured case had a halogen, a precursor or a large ligand, or was on Mo or a compound.", "A random 75 early fragments were searched again, about three times as hard and from another seed. In rev-vdW-DF2 that found a state over 0.1 eV lower (3% of a mean formation energy) in 6 of them, by at most 0.8 eV. The larger ones among them had had about 50 to 65 starts on PET-MAD, where later ones have 112."], "first_starts_that_became_something_else_on_PET-MAD": {"CHCHCCH*": 2, "CHCHCC* + H*": 1, "[C]1[CH]2[CH][CH]12*": 1, "cyclo[CCH(CH)CH]*": 1, "others": 2}, "formation_energy_eV": {"reaction": "4 CH4(g) → CHCHCHC* + 6.5 H2(g)", "rev-vdW-DF2": 3.77, "r²SCAN+rVV10": 4.24, "optB88-vdW": 3.64, "RPBE": 4.87, "range": "1.23 eV, 30% of their mean size (0.60 eV without RPBE)", "signs": "agree"}, "in_rev-vdW-DF2": {"bonded": "C to 4 Al; C to 1 Al; C to 2 Al", "bonds_to_the_slab_Å": {"C1–Al(s)": [2.03, 2.08, 2.11, 2.13], "C2–Al(s)": [2.43], "C6–Al(s)": [2.02, 2.11]}, "own_bonds_Å": {"C1–C2": 1.49, "C2–H3": 1.1, "C2–C4": 1.39, "C4–H5": 1.1, "C4–C6": 1.45, "C6–H7": 1.1}, "bader_charge_e": -3.48, "bader_charges_e": {"C1": -2.14, "C2": -0.17, "H3": 0.01, "C4": -0.04, "H5": 0.02, "C6": -1.16, "H7": 0.01}, "work_function_eV": {"clean": 3.87, "with_it": 3.88}, "largest_move_of_a_slab_atom_Å": 0.63, "wavenumbers_cm-1": "118 208 268 308 379 448 499 567 630 722 764 888 964 1013 1116 1182 1340 1402 2948 2989 3011", "poses_and_their_eV_above_it_on_the_structures_mesh": [["C to 4 Al; C to 1 Al; C to 2 Al", 0.0], ["C to 4 Al; C to 1 Al", 0.2], ["C to 4 Al; C to 1 Al; C to 2 Al", 0.27]], "structure_Å": "C1 0.00 0.00 0.88; C2 -0.82 0.20 2.11; H3 -0.64 1.07 2.75; C4 -1.78 -0.72 2.53; H5 -2.26 -0.52 3.50; C6 -2.08 -1.93 1.79; H7 -2.24 -2.81 2.44; Al(s) -1.61 0.89 -0.08; Al(s) 1.65 -1.04 0.08; Al(s) 0.99 1.54 -0.01; Al(s) -0.91 -1.78 0.15; Al(s) -3.55 -2.28 0.31"}, "run_times": ["a search for a fragment's poses with the learned potential PET-MAD (97 atoms): 557 s on 16 vCPUs (AMD EPYC).", "relaxations with a learned potential, and not DFT (97 atoms): 15 s on one shared H100.", "rev-vdW-DF2 relaxation of a slab, 4 runs (90 to 97 atoms): 31 to 142 s each on 16 vCPUs (AMD EPYC, Intel Xeon).", "rev-vdW-DF2 single point on a slab, with a search for lower electronic states, 3 runs (90 to 97 atoms): 43 to 650 s each on 16 vCPUs (AMD EPYC, Intel Xeon).", "r²SCAN+rVV10 single point on a slab, with a search for lower electronic states, 2 runs (90 to 97 atoms): 135 to 179 s each on 16 vCPUs (AMD EPYC).", "optB88-vdW single point on a slab, with a search for lower electronic states, 2 runs (90 to 97 atoms): 32 to 42 s each on 16 vCPUs (AMD EPYC).", "RPBE single point on a slab, with a search for lower electronic states, 2 runs (90 to 97 atoms): 42 to 52 s each on 16 vCPUs (AMD EPYC, Intel Xeon).", "rev-vdW-DF2 force constants of an adsorbate by finite differences in the DFT code, 2 runs (97 atoms): 331 to 484 s each on 16 vCPUs (AMD EPYC, Intel Xeon)."]}